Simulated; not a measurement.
{"formula": "Mn6O7F5", "space_group": "P1", "property": "band gap", "method": {"name": "HSE06, without phonons or spin–orbit coupling", "program": "dft", "known_error": "In our tests on 44 magnetic insulators of 3d metals, HSE06 missed the measured gap, mostly an edge of absorption, by 0.7 eV on average, and was usually too wide."}, "notes": ["Whether the gap is direct is judged in the zone of the magnetic cell, which is twice as large as the crystal's primitive cell and folds its bands.", "HSE06 can hold up moments and open a false gap in a compound that is really a metal, as many with one d electron or a mixed valence are.", "The remaining notes are on the crystal's structure and ground state.", "r²SCAN+U can choose the wrong magnetic order, or give one to a crystal that really has none."], "caution": "The crystal's structure or ground state is in some doubt; see the notes after the results.", "structure": {"cell": {"a": 4.584, "b": 4.595, "c": 9.072, "alpha": 91.2, "beta": 90.35, "gamma": 93.6}, "sites": [["Mn", "1a", 0, 0, 0], ["Mn", "1a", 0.0143, 0.9887, 0.6501], ["Mn", "1a", 0.4796, 0.5203, 0.5031], ["Mn", "1a", 0.5072, 0.4966, 0.8282], ["Mn", "1a", 0.5322, 0.4659, 0.1527], ["Mn", "1a", 0.9782, 0.9592, 0.3267], ["O", "1a", 0.1868, 0.7972, 0.4918], ["O", "1a", 0.2967, 0.3163, 0.6586], ["O", "1a", 0.3264, 0.2856, 0.9925], ["O", "1a", 0.6777, 0.6661, 0.3313], ["O", "1a", 0.6837, 0.7064, 0.6559], ["O", "1a", 0.7138, 0.6884, 0.9857], ["O", "1a", 0.8197, 0.1609, 0.1678], ["F", "1a", 0.1917, 0.8102, 0.8351], ["F", "1a", 0.2183, 0.7593, 0.1654], ["F", "1a", 0.2806, 0.2849, 0.3423], ["F", "1a", 0.7627, 0.2173, 0.4938], ["F", "1a", 0.8228, 0.187, 0.8085]], "relaxed_in": "r²SCAN+U (U = 1.7 eV on Mn)", "starting_structure": "a calculated one from the Materials Project"}, "values": {"band_gap_eV": 1.05, "gap_type": "indirect", "least_direct_gap_eV": 1.45, "sizes_of_the_largest_moments_within_atomic_spheres_μB": {"Mn": 3.34, "F": 0.1}}, "ground_state": {"method": "r²SCAN+U", "program": "dft", "energy_above_hull_meV_per_atom": 51, "band_gap_eV": 0.11, "magnetic_order": "antiferromagnetic", "kind_of_order_is_decided_in_this_method": false}, "notes_on_the_results": {"notes": ["The remaining notes are on the crystal's structure and ground state.", "The crystal's relaxation began in space group C2 with 18 atoms in the primitive cell, and didn't keep that symmetry.", "Another structure of this formula, one from the Materials Project in space group Cm, lies 24 meV per atom below the crystal.", "The magnetic order is undecided, since the order that was lowest in rougher runs has no final run on this structure.", "The pattern of the opposed spins is in doubt, since the order that was lowest in rougher runs seems to lack a change of structure by which the ground state gained."]}, "run_times": {"this_property": ["HSE06 single point with band energies, 7 runs (36 atoms, 30 k-points, spin-polarised): from 3.0 min (bands at 7 k-points) to 5.2 min (bands at 15 k-points) on 32 vCPUs (Intel Xeon), summing to 27 min."]}}